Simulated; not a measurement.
{"formula": "Pr3Sn5", "space_group": "Cmcm", "property": "orbital make-up of the electronic states", "method": {"name": "r²SCAN, with Löwdin's projections of the states", "program": "our DFT code", "known_error": "In our tests on 61 crystals, our DFT code and VASP agreed within 0.05 eV on a centre and 1 point on a share nine times in ten, but another choice of orbitals often changes a share by 10 to 60% of itself, and typically moves a centre by 0.1 eV, or by 0.3 for an early metal's d and 0.7 for a metal's p."}, "notes": ["Our DFT code projects the states on free atoms' orbitals, made orthogonal by Löwdin's method, and our own script averages over energy, so counts and shares are approximate.", "A shell's centre is the mean energy of the middle 80% of its filled states, over all its element's atoms, and its marks are the means around their 10% and 90% points. Its count includes its share of the bonds, so a formally empty shell has one too.", "Energies are from the Fermi level, and states are counted down to −17 eV. A shell may have gaps between its marks, so its centre is a mean and needn't be a level. Weight in a distant band can pull a mark far out, and the centre too.", "Densities of states are of both spins, and are converged to about 5%, except beside narrow peaks and in dips. Those at the Fermi level are averaged over about 0.1 eV, so beside a steep edge they take in its tail.", "The rest of the states lies in shells that aren't named, such as most elements' outer s, or in no orbital, as between the atoms. Most metals' empty p shells aren't projected on, so their neighbours' counts and shares take in part of that weight.", "The d shell of Pr is wide enough to take in part of the neighbours' states, so its weight in the filled states and at the Fermi level can be too high.", "These states are calculated without spin–orbit coupling, which would split Sn 5p.", "The remaining notes are on the crystal's structure and ground state.", "A real form can lie above another if it is made at high pressure or temperature. DFT can also misrank two forms, as r²SCAN puts rutile above anatase, and hcp Co above bcc.", "Pr is calculated as trivalent, with its 4f electrons held in the core, so their moment and levels are left out. Its PAW file is pslibrary's, regenerated with an added f projector that was set by agreement with VASP.", "The ground state's values with spin–orbit coupling are our DFT code's without it, plus the changes that VASP finds in r²SCAN, since our DFT code can't add it with our PAW files that hold 4f electrons in the core."], "caution": "The crystal's structure or ground state is in some doubt; see the notes after the results.", "values": {"filled_shells": {"Pr 5d": {"electrons_per_atom": 2.3, "centre_eV": -2.3, "lower_mark_eV": -6.7, "upper_mark_eV": -0.4}, "Sn 5s": {"electrons_per_atom": 1.4, "centre_eV": -7.55, "lower_mark_eV": -10.1, "upper_mark_eV": -4.0}, "Sn 5p": {"electrons_per_atom": 2.6, "centre_eV": -2.82, "lower_mark_eV": -6.7, "upper_mark_eV": -0.9}}, "states_at_the_fermi_level_per_eV_per_atom": 0.64, "mean_states_per_eV_per_atom_in_ranges_from_the_fermi_level": {"−1.5 to 0 eV": 0.45, "−0.3 to 0 eV": 0.5, "0 to 0.3 eV": 0.61, "0 to 1.5 eV": 0.62}, "shares_at_the_fermi_level_percent": {"Pr 5d": 43, "Sn 5p": 41, "Sn 5s": 10, "the rest": 5}, "states_at_the_fermi_level_per_eV_per_atom_of_its_element": {"Pr 5d": 0.74, "Sn 5s": 0.099, "Sn 5p": 0.42}}, "structure": {"cell": {"a": 10.327, "b": 8.25, "c": 10.68}, "sites": [["Pr", "4c", 0, 0.1384, 0.25], ["Pr", "8e", 0.3003, 0, 0], ["Sn", "4c", 0, 0.5277, 0.25], ["Sn", "8f", 0, 0.1765, 0.5486], ["Sn", "8g", 0.2101, 0.7849, 0.25]], "relaxed_in": "r²SCAN", "starting_structure": "a calculated one from the Materials Project"}, "ground_state": {"method": "r²SCAN", "program": "our DFT code", "energy_above_hull_meV_per_atom": 24, "magnetic_order_without_4f_moments": "none"}, "notes_on_the_results": {"notes": ["Within 1.5 eV of the Fermi level the density of states, per eV and atom and averaged over about 0.1 eV, is highest (0.84) at the upper end of that range. Within 1.5 eV of the Fermi level it is lowest (0.32) at −0.35 eV.", "The remaining notes are on the crystal's structure and ground state.", "The crystal lies 24 meV per atom above another structure of this formula, one built by analogy with a form of Pr₃Ge₅, in space group Fdd2."]}, "run_times": {"this_property": ["Our DFT code, r²SCAN single point with density of states (16 atoms, 144 k-points, 600-point k-mesh for the density of states): 73 s on 16 vCPUs (AMD EPYC)."]}}